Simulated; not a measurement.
{"formula": "Cs4MnGe3Br12", "space_group": "Im-3m", "property": "orbital make-up of the electronic states", "method": {"name": "r²SCAN+U+rVV10 (U = 1.7 eV on Mn), with Löwdin's projections of the states", "program": "our DFT code", "known_error": "In our tests on eleven compounds of Cr to Ni, VASP's U, which acts on other orbitals than our DFT code's, gave the d states 1 to 9 points more of the valence edge, in one made the lowest empty state another band's, and moved the d states' centre up by up to 0.4 eV and the anion's p down by up to 0.6 in the five where those were compared, while another choice of orbitals often changes a share by 10 to 60% of itself."}, "notes": ["Our DFT code projects the states on free atoms' orbitals, made orthogonal by Löwdin's method, and our own script averages over energy, so counts and shares are approximate.", "A shell's centre is the mean energy of the middle 80% of its filled states, over all its element's atoms, and its marks are the means around their 10% and 90% points. Its count includes its share of the bonds, so a formally empty shell has one too.", "Energies are from the valence-band top, and states are counted down to −12 eV, or −17 for Cs 5p, Ge 4s, Ge 4p and Br 4p. A shell may have gaps between its marks, so its centre is a mean and needn't be a level. Weight in a distant band can pull a mark far out, and the centre too.", "The U lowers the filled states of the shell that it acts on and raises the empty ones, so these figures depend on its size.", "The shares of the highest filled and the lowest empty state are means over any states that are degenerate with them. Those within 0.3 eV can differ, since a flatter band nearby can outweigh that state.", "The rest of the states lies in shells that aren't named, such as most elements' outer s, or in no orbital, as between the atoms. Most metals' empty p shells aren't projected on, so their neighbours' counts and shares take in part of that weight.", "The empty d shell of Cs isn't projected on, so the other atoms' shares take in part of that weight.", "These states are calculated without spin–orbit coupling, which would split Br 4p and Cs 5p.", "The remaining notes are on the crystal's structure and ground state.", "In our tests on five chlorides and bromides, the gap in r²SCAN with a U was up to 1.5 eV too narrow.", "r²SCAN+U+rVV10 can choose the wrong magnetic order, or give one to a crystal that really has none."], "structure": {"cell": {"a": 10.935}, "sites": [["Cs", "8c", 0.25, 0.25, 0.25], ["Mn", "2a", 0, 0, 0], ["Ge", "6b", 0, 0.5, 0.5], ["Br", "12d", 0.25, 0, 0.5], ["Br", "12e", 0.2455, 0, 0]], "relaxed_in": "r²SCAN+U+rVV10 (U = 1.7 eV on Mn)", "starting_structure": "a calculated one from the Alexandria database"}, "values": {"filled_shells": {"Cs 5p": {"electrons_per_atom": 6.0, "centre_eV": -7.92, "lower_mark_eV": -8.0, "upper_mark_eV": -7.9}, "Mn 3d": {"electrons_per_atom": 5.2, "centre_eV": -4.27, "lower_mark_eV": -5.1, "upper_mark_eV": -2.2}, "Ge 4s": {"electrons_per_atom": 1.9, "centre_eV": -6.83, "lower_mark_eV": -10.3, "upper_mark_eV": -0.9}, "Ge 4p": {"electrons_per_atom": 1.7, "centre_eV": null, "lower_mark_eV": null, "upper_mark_eV": -2.1}, "Br 4p": {"electrons_per_atom": 5.5, "centre_eV": -2.66, "lower_mark_eV": -4.8, "upper_mark_eV": -1.6}}, "shares_within_0.3_eV_of_the_valence_band_top_percent": {"Br 4p": 60, "Ge 4s": 29, "Ge 4p": 4, "Mn 3d": 2, "the rest": 4}, "shares_within_0.3_eV_of_the_conduction_band_bottom_percent": {"Ge 4p": 74, "Br 4p": 7, "Mn 3d": 1, "the rest": 17}, "shares_of_the_highest_filled_state_percent": {"Br 4p": 61, "Ge 4s": 33, "the rest": 6}, "shares_of_the_lowest_empty_state_percent": {"Ge 4p": 83, "Br 4p": 3, "the rest": 14}}, "ground_state": {"method": "r²SCAN+U+rVV10", "program": "our DFT code", "energy_above_hull_meV_per_atom": 19, "magnetic_order": "antiferromagnetic"}, "notes_on_the_results": {"notes": ["Part of Ge 4p lies far down, among the s bands, which pull its lower mark down to −15.0 eV, and can pull its centre too, which comes out at −5.37 eV, so neither is given as a value.", "The highest energy at which Cs 5p holds most of the states is −7.86 eV, with no empty range between that and the next filled states."]}, "run_times": {"this_property": ["Our DFT code, r²SCAN+U+rVV10 single point with density of states (40 atoms, 3×3×3 k-mesh, 196-point k-mesh for the density of states, spin-polarised): 4.8 min on 16 vCPUs (Intel Xeon)."]}}